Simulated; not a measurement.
{"formula": "ScRu2Bi", "space_group": "Fm-3m", "property": "Mössbauer parameters", "of": {"nucleus": "99Ru"}, "method": {"name": "r²SCAN", "program": "dft", "known_error": "In our tests its isomer shifts missed 11 measured ones by 0.06 mm/s on average, of a range of 1.9."}, "notes": ["The parameters are for atoms at rest. Velocities are for the γ ray of 89.4 keV.", "The isomer shift is against Ru metal, from the density at the nucleus by a straight line that is fitted to the measured shifts of 11 sites. Four of those are complex ions, which we calculated in salts of our own choice.", "The values leave out spin–orbit coupling."], "caution": "The crystal's structure or ground state is in some doubt; see the notes after the results.", "structure": {"cell": {"a": 6.465}, "sites": [["Sc", "4a", 0, 0, 0], ["Ru", "8c", 0.25, 0.25, 0.25], ["Bi", "4b", 0.5, 0.5, 0.5]], "relaxed_in": "r²SCAN", "starting_structure": "a calculated one from the Alexandria database"}, "values": {"sites": {"Ru": {"isomer_shift_mm_per_s": -0.74, "quadrupole_coupling_mm_per_s": 0}}}, "ground_state": {"method": "r²SCAN", "program": "dft", "energy_above_hull_meV_per_atom": 103, "magnetic_order": "none"}, "notes_on_the_results": {"notes": ["By Löwdin's projections, Ru's d orbitals hold 7.68 electrons. These counts move charge from anions to cations, so they compare only between sites with like neighbours, and to about 0.03 electron.", "The remaining notes are on the crystal's structure and ground state.", "The ground state's bands, in r²SCAN, touch or overlap only slightly, and that functional can close a real gap."]}, "run_times": {"this_property": ["r²SCAN single point with electric field gradients, 2 runs (4 atoms): 14 s (18×18×18 k-mesh) and 29 s (25×25×25 k-mesh) on 4 vCPUs (Intel Xeon).", "r²SCAN single point (4 atoms, 15×15×15 k-mesh): 9 s on 4 vCPUs (Intel Xeon).", "Together these used 3.5 vCPU-minutes."]}}